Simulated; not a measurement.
{"series": "NiCl2* + H* → NiCl* + HCl* on δ-Ni₂Si(100)", "what_changes": "the layer that covers the face", "about": "These values are gathered from the members' own records, and the series may have further members that aren't given here. A pair of members is compared in the methods that have both. The methods disagree on it if two put it in opposite orders, each by more than any stated margin, and it's otherwise too close to tell if one is within that margin. Signs are counted likewise. A percentage is null where the mean size is within the margin. Agreement between methods doesn't show that they're right.", "quantities": [{"quantity": "the top above the reactants, in eV", "methods_and_checks": ["Plane-wave PAW DFT. rev-vdW-DF2 made the structures and vibrations, from starts that learned potentials proposed, and r²SCAN+rVV10, optB88-vdW and RPBE are single points on those structures. optB88-vdW is close kin to rev-vdW-DF2, so their agreement shows little. RPBE has no dispersion, so it binds large fragments too weakly, to the slab and to each other. A star marks what is adsorbed. Energies are electronic, with no zero-point energy unless they say so. PET-MAD ran with D3 dispersion. A covered cell keeps its whole layer, and no barrier to getting through that is counted. Against 15 barriers of small molecules on Ru, Rh, Ir and NiAl, derived from measurements (three are those of functionals that match molecular beams, one of them RPBE), the mean absolute error was 0.41 eV (46% of the mean size) in rev-vdW-DF2, 0.50 (55%) in r²SCAN+rVV10, 0.35 (39%) in optB88-vdW and 0.16 (18%) in RPBE. On average rev-vdW-DF2 put the 7 from the gas 0.56 eV (77%) too low, the 5 splittings on the surface 0.29 eV (31%) too low and the 3 recombinations 0.28 eV (22%) too high. In rev-vdW-DF2, 29 differences between them of over 0.2 eV (0.87 on average) were 58% off, and 86% had the right sign. So rev-vdW-DF2 missed our pass mark (0.2 eV and 25%, with differences under 50% off and 85% right in sign). RPBE met it. Trends between faces are barely tested. No measured case had a halogen, a precursor or a large ligand, or was on Mo or a silicide. That check is of clean faces. Among spectators only two values were checked, water's binding among O on Ru and CO's barrier to burning among O on Rh (with 0.44 of a layer, against the measured 0.5), and the mean absolute error was 0.18 eV (20% of the mean size) in rev-vdW-DF2, 0.33 (37%) in r²SCAN+rVV10, 0.18 (21%) in optB88-vdW and 0.27 (30%) in RPBE. These are too few for a pass."], "members": [{"member": "none", "rev-vdW-DF2": 1.15, "r²SCAN+rVV10": 1.25, "optB88-vdW": 1.16, "RPBE": 1.02}, {"member": "H*, 12 in the cell, or 11.5 a nm²", "note": "On the lowest proposed path DFT couldn't converge this step's saddle, so the barrier is only an estimate, which may be too high or too low. Its own record lists doubts. ", "rev-vdW-DF2": 0.44, "r²SCAN+rVV10": 0.62, "optB88-vdW": 0.5, "RPBE": 0.54}], "agreement": {"margin": 0.05, "all methods but RPBE": {"on_each_member's_sign": {"agree": 2, "disagree": 0}, "on_each_pair's_order": {"agree": 1, "disagree": 0}}, "all methods": {"on_each_member's_sign": {"agree": 2, "disagree": 0}, "on_each_pair's_order": {"agree": 1, "disagree": 0}}, "r²SCAN+rVV10 against rev-vdW-DF2": {"on_each_member's_sign": {"agree": 2, "disagree": 0}, "on_each_pair's_order": {"agree": 1, "disagree": 0}, "mean_difference": 0.14, "mean_absolute_difference_as_percent_of_the_mean_size": 17.6, "mean_absolute_difference_in_changes_between_members_as_percent_of_their_mean_size": 11.3}, "optB88-vdW against rev-vdW-DF2": {"on_each_member's_sign": {"agree": 2, "disagree": 0}, "on_each_pair's_order": {"agree": 1, "disagree": 0}, "mean_difference": 0.035, "mean_absolute_difference_as_percent_of_the_mean_size": 4.4, "mean_absolute_difference_in_changes_between_members_as_percent_of_their_mean_size": 7.0}, "RPBE against rev-vdW-DF2": {"on_each_member's_sign": {"agree": 2, "disagree": 0}, "on_each_pair's_order": {"agree": 1, "disagree": 0}, "mean_difference": -0.015, "mean_absolute_difference_as_percent_of_the_mean_size": 14.5, "mean_absolute_difference_in_changes_between_members_as_percent_of_their_mean_size": 32.4}}}]}